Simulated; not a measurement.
{"formula": "KZn3F9", "space_group": "P6/mmm", "property": "band gap", "method": {"name": "HSE06, without phonons or spin–orbit coupling", "program": "dft", "known_error": "In our tests HSE06 closed several narrow gaps, of up to 0.3 eV, and an optical one of 0.75 eV. A zero can also be false where the real crystal has a lower symmetry."}, "notes": ["The calculation keeps the crystal's symmetry, so it could miss a gap that needs orbitals or charges to order, or atoms to pair."], "caution": "The crystal's structure or ground state is in some doubt; see the notes after the results.", "structure": {"cell": {"a": 7.334, "c": 3.831}, "sites": [["K", "1a", 0, 0, 0], ["Zn", "3g", 0.5, 0, 0.5], ["F", "3f", 0.5, 0, 0], ["F", "6m", 0.201, 0.402, 0.5]], "relaxed_in": "r²SCAN", "starting_structure": "a calculated one from the Alexandria database"}, "values": {"band_gap_eV": 0.0}, "ground_state": {"method": "r²SCAN", "program": "dft", "energy_above_hull_meV_per_atom": 39, "band_gap_eV": 0.0, "magnetic_order": "none"}, "notes_on_the_results": {"notes": ["The remaining notes are on the crystal's structure and ground state.", "By the formula's charges, its anions' p bands have holes, which r²SCAN tends to spread too far. A real crystal would probably trap those, on single anions or between two, and so have a gap."]}, "run_times": {"this_property": ["HSE06 single point with band energies (13 atoms, 112 k-points, bands at 8 k-points): 49 s on 16 vCPUs (Intel Xeon)."]}}